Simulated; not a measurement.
{"formula": "MgSc2Se4", "space_group": "Fd-3m", "property": "point defect", "of": {"defect": "Zn on Sc's site"}, "method": {"name": "HSE06 supercell at one k-point, with the atoms held where r²SCAN left them after a search in PBEsol, and corrected for its size", "program": "VASP 6.6.1, with our DFT code for the band gap and the permittivities, and pydefect 0.10.1 for the correction", "known_error": "Only two deep acceptors' levels were checked, which were 0.06 and 0.13 eV deeper than measured; it binds localised holes less deeply than our study in r²SCAN, by up to 2 eV in the widest gaps."}, "notes": ["Charges from +1 to −1 were calculated, in a supercell of 56 atoms whose images lie 11.2 Å apart. There, at one mean-value k-point, away from Γ, VASP relaxed eight defect structures with PBEsol, and then, with r²SCAN, the best at each charge that the defect held. A relaxation stops, often at its first step in the second functional, once it is predicted to gain under 4 meV more in the first or 8 meV in the second, and that gain is counted. One that runs out of steps may have up to 50 meV left. The size correction (after Kumagai and Oba) uses a static permittivity of 14.6.", "Only the nearest neighbours are listed, so longer bonds may be left out.", "The remaining notes are on the crystal's structure and ground state.", "The gap in r²SCAN is typically 20 to 30% too narrow, by our tests."], "caution": "Some of these results are doubtful; see the notes after them.", "structure": {"origin_choice": 2, "cell": {"a": 11.176}, "sites": [["Mg", "8a", 0.125, 0.125, 0.125], ["Sc", "16d", 0.5, 0.5, 0.5], ["Se", "32e", 0.2575, 0.2575, 0.2575]], "relaxed_in": "r²SCAN", "starting_structure": "a calculated one from the Materials Project"}, "values": {"host_band_gap_eV": 2.03, "stable_charges": [0, -1], "further_charges_may_be_stable": true, "transition_levels": [{"charges": "0/-1", "above_valence_band_eV": null, "below_conduction_band_eV": null}]}, "ground_state": {"method": "r²SCAN", "program": "our DFT code", "energy_above_hull_meV_per_atom": 0, "magnetic_order": "none"}, "notes_on_the_results": {"notes": ["VASP then ran HSE06 on two of the defect's structures and on the perfect cell, with the atoms held. Those are the states that were stable in r²SCAN or might become so, and the hybrid hasn't tested any other charge. The valence-band top is the perfect cell's highest level, moved by r²SCAN's step from its k-point to the true top, and the gap of 2.0 eV is HSE06's by our DFT code.", "As the Fermi level rises through the gap, the defect's charge goes from 0 to −1. (0/−1) isn't settled: at a charge of 0, the study in r²SCAN, with self-interaction taken out, traps its hole, and the hybrid binds it less than that study does, and by under 0.6 eV if at all, on a structure from that study. It isn't known whether the defect can turn positive.", "Counting from the valence-band top, the study from r²SCAN's energies, in the same gap, has (0/−1) at 0.39 eV. That study's energy at a charge of 0 isn't plain r²SCAN's, whose self-interaction tends to spread a carrier. The trapped hole's energy is taken from its orbital, as calculated in the same structure without that carrier.", "At a charge of −1, it has 6 Se at 2.64 to 2.74 Å, where Sc had 6 Se at 2.71 Å.", "With self-interaction taken out, the study in r²SCAN traps a hole 0.39 eV from the valence-band top, at a charge of 0. Methods can differ by half an eV or more on such a carrier, even on one structure.", "These further numbers aren't settled. A state at a charge of 0 isn't counted, since a carrier is bound less than in r²SCAN with its self-interaction taken out. If it is counted, then by HSE06's own states, at 0 and −1, (0/−1) lies 0.21 eV above the valence-band top.", "No starting structure put a second hole into the first one's distortion, so a state with two may lie lower than any here, which would deepen its level or add one.", "The remaining notes are on the crystal's structure and ground state.", "Learned potentials relaxed some other structures of this formula and put them higher, and DFT didn't calculate them, so one may still be lower."]}, "run_times": {"this_property": ["Our DFT code, r²SCAN single point (14 atoms, 3×3×3 k-mesh): 5 s on 4 vCPUs (AMD EPYC 9R45).", "Our DFT code, HSE06 single point (14 atoms, 3×3×3 k-mesh): 29 s on 16 vCPUs (AMD EPYC).", "Our DFT code, r²SCAN single point with band energies (14 atoms, 4×4×4 k-mesh, bands at 4 k-points): 10 s on 4 vCPUs (AMD EPYC).", "Our DFT code, r²SCAN DFPT Γ-point phonons, permittivity and Born charges with their ground state (14 atoms, 4×4×4 k-mesh, further k-points of its own for the field's response): 1.8 min on 4 vCPUs (AMD EPYC 9R45).", "pydefect, finite-size charge corrections, 15 runs: 2 to 3 s each on 4 vCPUs (AMD EPYC), summing to 40 s.", "Its runs, timed or not, include those on the perfect crystal, and the semilocal search for the defect's structures."]}}